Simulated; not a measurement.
{"formula": "GaSe", "space_group": "C2/m", "property": "point defect", "of": {"defect": "Ga vacancy", "site": ["Ga", "4i", 0.2539, 0, 0.699]}, "method": {"name": "HSE06 supercell at one k-point, with the atoms held where r²SCAN+rVV10 left them after a search in PBEsol, and corrected for its size", "program": "VASP 6.6.1, with our DFT code for the band gap and the permittivities, and pydefect 0.10.1 for the correction"}, "notes": ["Charges from +3 to −3 were calculated, in a supercell of 48 atoms whose images lie 10.0 Å apart. There, at one mean-value k-point, away from Γ, VASP relaxed 26 defect structures with PBEsol, and then, with r²SCAN+rVV10, the best at each charge that the defect held. A relaxation stops, often at its first step in the second functional, once it is predicted to gain under 4 meV more in the first or 8 meV in the second, and that gain is counted. One that runs out of steps may have up to 50 meV left. The size correction (after Kumagai and Oba) uses a static permittivity of 6.2 to 11.2 by axis. Of three sites it is on the one that is lowest at a charge of +1, by 0.64 and 0.75 eV in PBEsol. Its other charges were started only there, and on another site its levels may differ.", "VASP then ran HSE06 on six of the defect's structures and on the perfect cell, with the atoms held. Those are the states that were stable in r²SCAN or might become so, and the hybrid hasn't tested any other charge. The valence-band top is the perfect cell's highest level, moved by r²SCAN's step from its k-point to the true top, and the gap of 2.2 eV is HSE06's by our DFT code.", "Only the nearest neighbours are listed, so longer bonds may be left out.", "The remaining notes are on the crystal's structure and ground state.", "The gap in r²SCAN+rVV10 is typically 20 to 30% too narrow, by our tests."], "caution": "Some of these results are doubtful; see the notes after them.", "values": {"host_band_gap_eV": 2.15, "stable_charges": [1, -1, -3], "further_charges_may_be_stable": true, "transition_levels": [{"charges": "+1/-1", "above_valence_band_eV": 0.5, "below_conduction_band_eV": 1.66}, {"charges": "-1/-3", "above_valence_band_eV": 2.04, "below_conduction_band_eV": 0.12}]}, "structure": {"cell": {"a": 16.601, "b": 3.757, "c": 9.818, "beta": 104.74}, "sites": [["Ga", "4i", 0.0665, 0, 0.0876], ["Ga", "4i", 0.2539, 0, 0.699], ["Ga", "4i", 0.3623, 0, 0.5754], ["Se", "4i", 0.0441, 0, 0.3296], ["Se", "4i", 0.3438, 0, 0.3202], ["Se", "4i", 0.3423, 0, 0.9418]], "relaxed_in": "r²SCAN+rVV10", "starting_structure": "a calculated one from the Alexandria database"}, "ground_state": {"method": "r²SCAN+rVV10", "program": "our DFT code", "energy_above_hull_meV_per_atom": 17, "magnetic_order": "none"}, "notes_on_the_results": {"notes": ["As the Fermi level rises through the gap, the defect's charge goes from +1 to −1, then −3. (+1/−1) lies 0.50 eV above the valence-band top and 1.66 eV below the conduction-band bottom. It takes more than one electron at once (negative U), and there the charge 0 lies 0.19 eV higher. (−1/−3) lies 2.04 eV above the valence-band top and 0.12 eV below the conduction-band bottom. It takes more than one electron at once (negative U), and there the charge −2 lies 0.12 eV higher.", "Counting from the valence-band top, the study from r²SCAN+rVV10's energies, in the same gap, has (+1/−1) at 0.33 eV; (−1/−3) at 1.91 eV.", "At a charge of +1, one Se atom nearby moves 1.6 Å, and then has 3 Ga at 2.34 to 2.55 Å, while one other Se atom moves 1.1 Å towards the site. At a charge of −1, one Se atom nearby moves 1.0 Å towards the site, and then has 3 Ga at 2.48 Å. At a charge of −3, one Ga atom nearby moves 1.1 Å, to lie between two empty sites, and then has 6 Se at 2.86 to 3.37 Å and 2 Ga at 3.38 Å.", "That near the conduction-band bottom, and at so high a charge, (−1/−3) may not lie in the gap at all, given the error of the correction for the cell's size.", "The study in r²SCAN has these doubts, which the hybrid hasn't tested. Two or more of the vacancy's holes can bond the anions around it in many ways, and the search began from few of those. In our tests on cations' vacancies a wider one lowered some states by over 1 eV, and changed the stable charges of 25 of 38, mostly by adding a positive one low in the gap. So at the charges that hold that many holes the energy may be too high, and a stable charge or a level may be missing or wrong.", "The remaining notes are on the crystal's structure and ground state.", "The crystal lies 17 meV per atom above another structure of this formula, a measured one (COD 2105478) in space group P-6m2."], "on_the_method": {"known_error": "This sort of defect wasn't checked systematically, but donors' levels deeper than 0.1 eV were 0.3 eV from measured ones on average, and anion vacancies' 0.5 eV."}}, "run_times": {"this_property": ["Our DFT code, r²SCAN single point, 2 runs (12 atoms): 20 s (36 k-points) and 36 s (144 k-points) on 4 vCPUs (AMD EPYC).", "Our DFT code, r²SCAN single point with band energies (12 atoms, 36 k-points, bands at 61 k-points): 8 s on 16 vCPUs (AMD EPYC).", "Our DFT code, r²SCAN single point with band energies (12 atoms, 36 k-points, bands at 5 k-points): 16 s on 4 vCPUs (AMD EPYC).", "Our DFT code, HSE06 single point with band energies (12 atoms, 36 k-points, bands at 3 k-points): 1.9 min on 16 vCPUs (Intel Xeon).", "Our DFT code, r²SCAN single point with band energies (12 atoms, 60 k-points, bands at 4 k-points): 12 s on 4 vCPUs (Intel Xeon).", "Our DFT code, r²SCAN DFPT Γ-point phonons, permittivity and Born charges with their ground state (12 atoms, 60 k-points, further k-points of its own for the field's response): 95 s on 16 vCPUs (Intel Xeon).", "pydefect, finite-size charge corrections, 34 runs: 2 to 3 s each on 4 vCPUs, summing to 80 s.", "Its runs, timed or not, include those on the perfect crystal, and the semilocal search for the defect's structures."]}}